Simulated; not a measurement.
{"formula": "BN", "space_group": "P6_3/mmc", "property": "point defect", "of": {"defect": "Be on B's site"}, "method": {"name": "DD-RSH-CAM supercell at one k-point, with the atoms relaxed from where r²SCAN+rVV10 left them after a search in PBEsol, and corrected for its size, with r²SCAN+rVV10's changes of energy in a larger supercell of 200 atoms", "program": "VASP 6.6.1, with our DFT code for the band gap and the permittivities, and pydefect 0.10.1 for the correction", "known_error": "Four deep acceptors' levels were 0.4 to 1.2 eV deeper than measured; those tests had no larger supercell and no relaxation in the hybrid."}, "notes": ["Charges from +1 to −1 were calculated, in a supercell of 96 atoms whose images lie 9.9 Å apart. There, at one mean-value k-point, away from Γ, VASP relaxed six defect structures with PBEsol, and then, with r²SCAN+rVV10, the best at each charge that the defect held. A relaxation stops, often at its first step in the second functional, once it is predicted to gain under 4 meV more in the first or 8 meV in the second, and that gain is counted. One that runs out of steps may have up to 50 meV left. The size correction (after Kumagai and Oba) uses a static permittivity of 3.2 to 6.3 by axis.", "Only the nearest neighbours are listed, so longer bonds may be left out.", "The remaining notes are on the crystal's structure and ground state.", "The gap in r²SCAN+rVV10 is typically 20 to 30% too narrow, by our tests."], "structure": {"cell": {"a": 2.501, "c": 6.526}, "sites": [["B", "2c", "1/3", "2/3", 0.25], ["N", "2d", "1/3", "2/3", 0.75]], "relaxed_in": "r²SCAN+rVV10", "starting_structure": "a measured one from the Crystallography Open Database"}, "values": {"host_band_gap_eV": 6.74, "stable_charges": [0, -1], "further_charges_may_be_stable": true, "transition_levels": [{"charges": "0/-1", "above_valence_band_eV": 1.51, "below_conduction_band_eV": 5.23}], "capture_of_a_carrier": {"charge_before": 0, "captures": "electron", "zero_phonon_line_eV": 5.23, "relaxation_energy_eV": 0.55, "mean_phonon_energy_meV": 160, "huang_rhys_factor": 3.4, "classical_barrier_to_nonradiative_capture_eV": 10.0, "emission_peak_if_radiative_eV": 4.68, "emission_width_at_300_K_eV": 0.7}}, "measured": ["Measured on BN (zinc blende, F-43m): defect level above the valence band 0.3 eV (for Be, acceptor, activation energy, electrical measurements).", "Measured on BN (cubic (zincblende), F-43m): defect level above the valence band 0.23 eV (single crystal, for Be, acceptor, activation energy from electrical properties).", "Measured on BN (cubic, F-43m): defect level above the valence band 0.23 eV (for Be, acceptor, activation energy)."], "ground_state": {"method": "r²SCAN+rVV10", "program": "our DFT code", "energy_above_hull_meV_per_atom": 0, "magnetic_order": "none"}, "notes_on_the_results": {"notes": ["VASP then relaxed the perfect cell and three of the defect's structures in DD-RSH-CAM, on the same lattice but without dispersion forces. The perfect cell's atoms hardly moved. The valence-band top is the perfect cell's highest level, moved by r²SCAN's step from its k-point to the true top, and the gap of 6.7 eV is DD-RSH-CAM's by our DFT code. DD-RSH-CAM's share of exact exchange falls from 100% at short range to 26% at long range, which is the inverse of the crystal's electronic permittivity, and is half way between at 0.3 Å.", "With r²SCAN+rVV10, VASP also relaxed the states that are stable or nearly so in a larger supercell, of 200 atoms whose images lie 12.5 Å apart, and corrected them likewise. That changed their energies by −0.04 eV at 0 and +0.06 eV at −1. DD-RSH-CAM wasn't run in that cell, and its energies at those charges are given the same changes. A still larger cell might move a level by up to as much again, either way.", "As the Fermi level rises through the gap, the defect's charge goes from 0 to −1. (0/−1) lies 1.51 eV above the valence-band top and 5.23 eV below the conduction-band bottom. No positive state was found to be stable in the gap (but no starting structure put a second hole into the first one's distortion).", "Counting from the valence-band top, the study from r²SCAN+rVV10's energies, in HSE06's gap of 5.5 eV, has (0/−1) at 1.25 eV. That puts (0/−1) 4.27 eV below HSE06's conduction-band bottom. That study's energy at a charge of 0 isn't plain r²SCAN's, whose self-interaction tends to spread a carrier. The trapped hole's energy is taken from its orbital, as calculated in the same structure without that carrier.", "At a charge of −1, it has 3 N at 1.54 Å, where B had 3 N at 1.44 Å. At a charge of 0, with one unpaired electron and 57% of the atoms' spin on one N, it has 3 N at 1.52 to 1.60 Å, where B had 3 N at 1.44 Å.", "The defect's own relaxation in DD-RSH-CAM gained 0.04 eV at 0 and 0.00 eV at −1. With self-interaction taken out, the study in r²SCAN traps a hole 1.25 eV from the valence-band top, at a charge of 0. Methods can differ by half an eV or more on such a carrier, even on one structure.", "At a charge of 0 the defect can capture an electron from the conduction-band bottom, which frees 5.23 eV. The atoms then move, by 0.4 amu^½ Å in mass-weighted distance, and give 0.55 eV to phonons, so the emission peaks at 4.68 eV. Of that relaxation, 0.14 eV is the correction for the cell's size, mostly for the ions' polarisation beyond it. The motion and its forces are only those within the cell. By the forces that set off that motion, the phonons' mean energy is 160 meV, and so the Huang–Rhys factor is 3.4. That makes the band 0.70 eV wide at half its height in the cold, and 0.70 eV at 300 K. The two states' parabolas cross 10.0 eV up, which is the classical barrier to capture without light. Any error in DD-RSH-CAM's gap passes into these energies. Stiff modes rule the phonons' mean energy, so the Huang–Rhys factor is a lower bound. This hybrid's light wasn't checked against measurement."]}, "run_times": {"this_property": ["Our DFT code, r²SCAN DFPT permittivity and Born charges with their ground state (4 atoms, 324 k-points, 324-point k-mesh for the density and further k-points of its own for the field's response): 16 s on 4 vCPUs (Intel Xeon).", "Our DFT code, RPA@r²SCAN dielectric matrix at one q-point with its ground state (4 atoms, 18 k-points, 317 empty bands, 150 eV screening cutoff): 2 s on 4 vCPUs (AMD EPYC).", "Our DFT code, DD-RSH-CAM single point (4 atoms, 192 k-points): 3 s on 16 vCPUs (AMD EPYC).", "Our DFT code, DD-RSH-CAM's screened stand-in single point with band energies (4 atoms, 192 k-points, bands at 6 k-points): 11 s on 16 vCPUs (AMD EPYC).", "Our DFT code, r²SCAN single point, 2 runs (4 atoms): 3 s (324 k-points) and 7 s (1,350 k-points) on 4 vCPUs.", "Our DFT code, r²SCAN single point with band energies, 4 runs (4 atoms): from 2 s (720 k-points, bands at 4 k-points) to 4 s (324 k-points, bands at 140 k-points) on 4 vCPUs, summing to 12 s.", "Our DFT code, HSE06 single point with band energies (4 atoms, 192 k-points, bands at 6 k-points): 12 s on 16 vCPUs (AMD EPYC).", "Our DFT code, r²SCAN DFPT Γ-point phonons, permittivity and Born charges with their ground state (4 atoms, 324 k-points, 324-point k-mesh for the density and further k-points of its own for the field's response): 8 s on 4 vCPUs (Intel Xeon 6975P-C).", "pydefect, finite-size charge corrections, 13 runs: 2 to 6 s each on 4 vCPUs (AMD EPYC), summing to 43 s.", "Its runs, timed or not, include those on the perfect crystal, and the semilocal search for the defect's structures."]}}